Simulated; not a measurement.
{"material": "Pm-3m HoMg(100) on Pm-3m ScAl₃(100)", "family": "joints between two conductors", "design": {"substrate": "ScAl3", "film": "HoMg", "fit": 1}, "method": "One abrupt interface between two stoichiometric slabs in vacuum, at 0 K, with the film strained to the substrate. Indices are on the axes of each space group's standard setting. Each crystal was relaxed beforehand in r²SCAN+rVV10 in VASP. The learned potential PET-MAD ranked its faces and endings, and with D3 chose the arrangement, and but for magnetic metals and some other magnets set the film's thinning and inner displacements and each slab's far face, which DFT holds as they are. r²SCAN+rVV10 in our DFT code (PAW, 480 eV, dipole correction) relaxed up to 6 Å on each side of the interface, and the same atoms of each slab alone, for up to three pairs of endings. The values are those of the pair with the highest work of separation less the cost of its two cuts, which is the potential's less what the bare slabs gain in DFT.", "check_against_measurements": {"summary": "The works were compared with published values for 30 pairs. The 6 pairs of solid elements, whose values rest on estimated surface energies, were 0.27 J/m² off (root mean square), but the 24 of a metal on a carbide, nitride or boride, mostly measured as liquid drops and then raised by 28% (the median by which the solid metals' calculated surface energies exceed their liquids' measured surface tensions), were 1.3 J/m² too high on average, and their differences hardly beat predicting none (1.15 against 1.26 J/m²). The work functions of 41 faces, nearly all of elements, were 0.31 eV off, and 0.11 eV too low on average. Works between other compounds, and the distance, are unchecked. About a fifth of the library was added after this comparison: most of its magnets, ordered alloys and semimetals, every crystal of over 24 atoms, and those with Pr, Nd or a noble gas.", "properties": {"work of separation": {"bar": "missed, with an error in a change of 1.18 J/m², against a bar of 0.45 and 1.44 for predicting no change", "least_change_taken_as_resolved": "1.45 J/m²"}, "contact potential": {"bar": "missed, with an error in a change of 0.41 eV, against a bar of 0.30 and 0.82 for predicting no change", "least_change_taken_as_resolved": "0.45 eV"}}}, "known_limit": "Where our DFT code holds a lanthanide's 4f shell in the core, it uses pslibrary's PAW files with an added f projector. That projector was set by agreement with VASP, so a repeat in VASP isn't wholly independent.", "warnings": ["The 4f electrons of Ho are held in the core, as for a trivalent atom, by pslibrary's PAW files with an added f projector that was set by agreement with VASP.", "Nothing tests how far the two crystals would react in time, or whether this interface could be grown. Other faces, endings or oxygen contents can give very different values."], "substrate": {"formula": "ScAl3", "space_group": "Pm-3m", "lattice_lengths_A": [4.079, 4.079, 4.079], "face": "(100)", "cells_in_the_ending": 1, "outer_planes_before_relaxing": "Al₂, ScAl at 2.0 Å", "on_the_relaxed_bare_face": "each element's outermost atom lies at a depth of 0.0 Å for Al and 2.1 Å for Sc", "bare_work_function_eV": 4.4}, "film": {"formula": "HoMg", "space_group": "Pm-3m", "lattice_lengths_A": [3.764, 3.764, 3.764], "face": "(100)", "cells_in_the_ending": 1, "outer_planes_before_relaxing": "Ho, Mg at 1.9 Å", "on_the_relaxed_bare_face": "each element's outermost atom lies at a depth of 0.0 Å for Ho and 1.7 Å for Mg", "note": "The lattice lengths are the unstrained crystal's, and the bare levels the strained film's.", "bare_work_function_eV": 3.04}, "fit": "9 cells of HoMg(100) on 8 of ScAl₃(100), with [001] along [011], in 133.1 Å² and 168 atoms; the film is strained by +2.2% and +2.2% in the plane and −2.5% along its normal", "values": {"work_of_separation_J_per_m2": 2.57, "shortest_distance_across_A": 2.93, "contact_potential_eV": -1.36}, "standard_errors": {}, "definitions": {"work_of_separation_J_per_m2": "The energy to part the interface into two relaxed slabs, with the film still strained.", "shortest_distance_across_A": "The shortest distance between an atom of the substrate and one of the film.", "contact_potential_eV": "The film's work function less the substrate's, on the bare faces that join."}, "search": ["the learned potential PET-MAD, with D3's dispersion, relaxed 32 placings of 4 pairs of endings, and has a work of separation of 2.62 J/m² for this one", "ScAl₃ ends, before relaxing and in one cell of its face, in Al₂, ScAl at 2.0 Å", "HoMg ends, before relaxing and in one cell of its face, in Ho, Mg at 1.9 Å", "the potential has no spin, and was given Y in place of Ho"], "other_endings": ["in the same DFT with HoMg ending in Mg, Ho at 1.9 Å, which ranks 0.65 J/m² behind: contact potential −0.80 eV and work of separation 1.93 J/m², with a bare work function of 3.61 eV for HoMg and Mg–Al nearest across (its joined cell's furthest atom, of Ho, moved 1.23 Å; less sure, for a rearranged joined cell)", "in the same DFT with ScAl₃ ending in ScAl, Al₂ at 2.0 Å, which ranks 0.68 J/m² behind: contact potential −0.71 eV and work of separation 1.88 J/m², with a bare work function of 3.75 eV for ScAl₃ and Ho–Al nearest across (its joined cell's furthest atom, of Al, moved 0.50 Å)"], "bonding": "shortest distance across 2.93 Å (Ho–Al, the film's atom first); contacts within 1.17 times their covalent radii and 0.7 Å of both atoms' shortest: Ho–Al 27.0 per nm² at 2.93–3.60 Å", "structure": {"cell_A": [[8.159, 8.159, 0.0], [-8.159, 8.159, 0.0], [0.0, 0.0, 40.32]], "symbols": "Sc Al Al Al Sc Al Al Al Sc Al Al Al Sc Al Al Al Sc Al Al Al Sc Al Al Al Sc Al Al Al Sc Al Al Al Sc Al Al Al Sc Al Al Al Sc Al Al Al Sc Al Al Al Sc Al Al Al Sc Al Al Al Sc Al Al Al Sc Al Al Al Sc Al Al Al Sc Al Al Al Sc Al Al Al Sc Al Al Al Sc Al Al Al Sc Al Al Al Sc Al Al Al Sc Al Al Al Mg Ho Mg Ho Mg Ho Mg Ho Mg Ho Mg Ho Mg Ho Mg Ho Mg Ho Mg Ho Mg Ho Mg Ho Mg Ho Mg Ho Mg Ho Mg Ho Mg Ho Mg Ho Mg Ho Mg Ho Mg Ho Mg Ho Mg Ho Mg Ho Mg Ho Mg Ho Mg Ho Mg Ho Mg Ho Mg Ho Mg Ho Mg Ho Mg Ho Mg Ho Mg Ho Mg Ho", "substrate_atoms": 96, "positions_from_the_learned_potential_A": [[-4.08, 4.08, 7.29], [-2.04, 6.12, 7.27], [-4.08, 6.12, 9.3], [-2.04, 4.09, 9.3], [-4.08, 4.08, 11.37], [-2.04, 6.12, 11.37], [-4.11, 6.12, 13.35], [-2.04, 4.05, 13.35], [4.06, 12.22, 15.28], [-2.04, 6.12, 15.3], [-3.98, 6.12, 17.25], [-2.04, 4.19, 17.25], [-4.08, 8.16, 7.29], [-2.04, 10.2, 7.27], [-4.08, 10.2, 9.3], [-2.04, 8.17, 9.3], [-4.08, 8.16, 11.37], [-2.04, 10.2, 11.37], [-4.08, 10.24, 13.41], [-2.04, 8.19, 13.35], [-4.1, 8.18, 15.28], [-2.04, 10.2, 15.48], [-3.97, 9.99, 17.55], [-2.04, 8.05, 17.26], [-0.0, 0.0, 7.29], [2.04, 2.04, 7.27], [0.0, 2.04, 9.3], [-6.12, 8.17, 9.3], [-0.0, 0.0, 11.37], [2.04, 2.04, 11.37], [0.0, 1.99, 13.4], [-6.16, 8.16, 13.41], [-0.01, 16.31, 15.56], [-6.12, 10.2, 15.61], [-0.11, 2.24, 17.54], [-5.91, 8.05, 17.54], [-0.0, 4.08, 7.29], [2.04, 6.12, 7.27], [0.0, 6.12, 9.3], [2.04, 4.09, 9.3], [-0.0, 4.08, 11.37], [2.04, 6.12, 11.37], [0.03, 6.12, 13.35], [2.09, 4.08, 13.41], [0.02, 4.06, 15.28], [2.04, 6.12, 15.48], [-0.1, 6.11, 17.25], [1.84, 4.19, 17.55], [-0.0, 8.16, 7.29], [2.04, 10.2, 7.27], [0.0, 10.2, 9.3], [2.04, 8.17, 9.3], [-0.0, 8.16, 11.37], [2.04, 10.2, 11.37], [0.0, 10.24, 13.41], [2.09, 8.16, 13.41], [0.02, 8.18, 15.28], [2.04, 10.2, 15.6], [-0.1, 10.0, 17.55], [1.84, 8.05, 17.54], [-0.0, 12.24, 7.29], [-6.12, 6.12, 7.27], [0.0, 14.28, 9.3], [2.04, 12.24, 9.3], [-0.0, 12.24, 11.37], [-6.12, 6.12, 11.37], [-0.03, 14.28, 13.47], [1.99, 12.24, 13.41], [-0.0, 12.24, 15.56], [2.04, 14.28, 15.47], [0.2, 14.28, 17.87], [2.25, 12.35, 17.55], [4.08, 4.08, 7.29], [6.12, 6.12, 7.27], [4.08, 6.12, 9.3], [-2.04, 12.24, 9.3], [4.08, 4.08, 11.37], [6.12, 6.12, 11.37], [4.11, 6.12, 13.47], [-2.04, 12.27, 13.47], [-4.07, 12.24, 15.57], [-2.04, 14.28, 15.75], [3.88, 6.12, 17.87], [-2.04, 12.04, 17.87], [4.08, 8.16, 7.29], [-2.04, 2.04, 7.27], [4.08, 10.2, 9.3], [6.12, 8.17, 9.3], [4.08, 8.16, 11.37], [-2.04, 2.04, 11.37], [4.08, 10.15, 13.4], [6.12, 8.13, 13.47], [4.09, 8.15, 15.56], [-2.04, 2.04, 15.47], [4.19, 10.4, 17.54], [6.12, 8.36, 17.87], [3.41, 6.13, 33.05], [0.68, 6.13, 31.14], [3.4, 6.13, 29.26], [0.68, 6.13, 27.42], [3.4, 6.13, 25.58], [0.66, 6.13, 23.67], [3.49, 6.13, 22.04], [0.99, 6.13, 19.99], [6.13, 8.85, 33.05], [3.4, 8.85, 31.14], [6.12, 8.85, 29.26], [3.4, 8.85, 27.42], [6.12, 8.85, 25.58], [3.38, 8.86, 23.72], [6.12, 8.76, 22.04], [3.62, 8.63, 19.88], [0.69, 3.41, 33.05], [-2.04, 3.41, 31.14], [0.69, 3.41, 29.26], [-2.04, 3.41, 27.42], [0.68, 3.41, 25.58], [-2.04, 3.44, 23.67], [0.77, 3.33, 21.78], [-2.03, 3.09, 19.99], [-2.03, 11.57, 33.05], [3.4, 3.41, 31.14], [-2.03, 11.57, 29.26], [3.4, 3.41, 27.42], [-2.04, 11.57, 25.58], [3.39, 3.4, 23.73], [-2.04, 11.65, 22.04], [3.62, 3.62, 19.88], [0.69, 14.29, 33.05], [6.12, 6.13, 31.14], [0.69, 14.29, 29.26], [6.12, 6.13, 27.42], [0.68, 14.29, 25.58], [-2.03, 14.28, 23.84], [0.61, 14.29, 22.03], [6.12, 6.13, 20.11], [-4.75, 8.85, 33.05], [0.68, 0.69, 31.14], [-4.75, 8.85, 29.26], [0.68, 0.69, 27.42], [-4.76, 8.85, 25.58], [0.69, 0.71, 23.73], [-4.84, 8.93, 21.79], [-7.68, 8.63, 19.88], [0.69, 8.85, 33.05], [-2.04, 8.85, 31.14], [0.69, 8.85, 29.26], [-2.04, 8.85, 27.42], [0.68, 8.85, 25.58], [-2.04, 8.82, 23.67], [0.77, 8.94, 21.78], [-2.04, 9.14, 20.0], [3.41, 11.57, 33.05], [0.68, 11.57, 31.14], [3.4, 11.57, 29.26], [0.68, 11.57, 27.42], [3.4, 11.57, 25.58], [0.7, 11.55, 23.73], [3.32, 11.49, 21.78], [0.46, 11.79, 19.89], [-2.03, 6.13, 33.05], [-4.75, 6.13, 31.14], [-2.03, 6.13, 29.26], [-4.76, 6.13, 27.42], [-2.04, 6.13, 25.58], [-4.73, 6.12, 23.67], [-2.03, 6.12, 21.69], [-5.04, 6.14, 19.99]], "relaxed_positions_A": [[-4.08, 4.08, 7.29], [-2.04, 6.12, 7.27], [-4.08, 6.12, 9.3], [-2.04, 4.09, 9.3], [-4.08, 4.08, 11.37], [-2.04, 6.12, 11.37], [-4.1, 6.12, 13.37], [-2.04, 4.06, 13.37], [4.07, 12.23, 15.33], [-2.04, 6.12, 15.32], [-4.0, 6.12, 17.28], [-2.04, 4.16, 17.28], [-4.08, 8.16, 7.29], [-2.04, 10.2, 7.27], [-4.08, 10.2, 9.3], [-2.04, 8.17, 9.3], [-4.08, 8.16, 11.37], [-2.04, 10.2, 11.37], [-4.09, 10.24, 13.43], [-2.04, 8.19, 13.37], [-4.09, 8.17, 15.33], [-2.04, 10.21, 15.48], [-3.97, 10.01, 17.57], [-2.04, 8.08, 17.29], [-0.0, 0.0, 7.29], [2.04, 2.04, 7.27], [0.0, 2.04, 9.3], [-6.12, 8.17, 9.3], [-0.0, 0.0, 11.37], [2.04, 2.04, 11.37], [0.01, 2.0, 13.42], [-6.16, 8.17, 13.43], [-0.01, 16.31, 15.6], [-6.12, 10.2, 15.63], [-0.11, 2.23, 17.56], [-5.93, 8.05, 17.56], [-0.0, 4.08, 7.29], [2.04, 6.12, 7.27], [0.0, 6.12, 9.3], [2.04, 4.09, 9.3], [-0.0, 4.08, 11.37], [2.04, 6.12, 11.37], [0.03, 6.12, 13.37], [2.08, 4.07, 13.43], [0.01, 4.07, 15.33], [2.05, 6.12, 15.48], [-0.08, 6.12, 17.28], [1.85, 4.19, 17.57], [-0.0, 8.16, 7.29], [2.04, 10.2, 7.27], [0.0, 10.2, 9.3], [2.04, 8.17, 9.3], [-0.0, 8.16, 11.37], [2.04, 10.2, 11.37], [0.01, 10.24, 13.43], [2.08, 8.17, 13.43], [0.01, 8.17, 15.33], [2.04, 10.2, 15.63], [-0.11, 10.01, 17.57], [1.86, 8.05, 17.56], [-0.0, 12.24, 7.29], [-6.12, 6.12, 7.27], [0.0, 14.28, 9.3], [2.04, 12.24, 9.3], [-0.0, 12.24, 11.37], [-6.12, 6.12, 11.37], [-0.03, 14.28, 13.48], [2.0, 12.23, 13.43], [-0.01, 12.25, 15.61], [2.04, 14.28, 15.48], [0.17, 14.28, 17.89], [2.23, 12.35, 17.57], [4.08, 4.08, 7.29], [6.12, 6.12, 7.27], [4.08, 6.12, 9.3], [-2.04, 12.24, 9.3], [4.08, 4.08, 11.37], [6.12, 6.12, 11.37], [4.11, 6.12, 13.48], [-2.04, 12.27, 13.48], [-4.07, 12.25, 15.61], [-2.04, 14.28, 15.78], [3.92, 6.12, 17.89], [-2.04, 12.08, 17.89], [4.08, 8.16, 7.29], [-2.04, 2.04, 7.27], [4.08, 10.2, 9.3], [6.12, 8.17, 9.3], [4.08, 8.16, 11.37], [-2.04, 2.04, 11.37], [4.07, 10.16, 13.42], [6.12, 8.13, 13.48], [4.09, 8.15, 15.61], [-2.04, 2.04, 15.48], [4.19, 10.39, 17.56], [6.12, 8.33, 17.89], [3.41, 6.13, 32.9], [0.68, 6.13, 30.99], [3.4, 6.13, 29.11], [0.68, 6.13, 27.27], [3.4, 6.13, 25.43], [0.65, 6.13, 23.57], [3.49, 6.13, 22.02], [1.01, 6.13, 20.01], [6.13, 8.84, 32.9], [3.4, 8.85, 30.99], [6.12, 8.85, 29.11], [3.4, 8.85, 27.27], [6.12, 8.85, 25.43], [3.39, 8.86, 23.65], [6.12, 8.76, 22.01], [3.66, 8.59, 19.89], [0.69, 3.41, 32.9], [-2.04, 3.41, 30.99], [0.68, 3.41, 29.11], [-2.04, 3.41, 27.27], [0.68, 3.41, 25.43], [-2.04, 3.44, 23.57], [0.77, 3.32, 21.76], [-2.04, 3.08, 20.01], [-2.03, 11.56, 32.9], [3.4, 3.41, 30.99], [-2.03, 11.57, 29.11], [3.4, 3.41, 27.27], [-2.04, 11.57, 25.43], [3.39, 3.4, 23.65], [-2.04, 11.65, 22.02], [3.66, 3.66, 19.89], [0.69, 14.28, 32.9], [6.12, 6.13, 30.99], [0.68, 14.29, 29.11], [6.12, 6.13, 27.27], [0.68, 14.29, 25.43], [-2.04, 14.29, 23.75], [0.6, 14.29, 22.01], [6.12, 6.12, 20.14], [-4.75, 8.84, 32.9], [0.68, 0.69, 30.99], [-4.75, 8.85, 29.11], [0.68, 0.69, 27.27], [-4.76, 8.85, 25.43], [0.69, 0.7, 23.65], [-4.84, 8.93, 21.77], [-7.73, 8.59, 19.89], [0.69, 8.84, 32.9], [-2.04, 8.85, 30.99], [0.68, 8.85, 29.11], [-2.04, 8.85, 27.27], [0.68, 8.85, 25.43], [-2.04, 8.82, 23.57], [0.77, 8.93, 21.76], [-2.04, 9.18, 20.01], [3.41, 11.56, 32.9], [0.68, 11.56, 30.99], [3.4, 11.57, 29.11], [0.68, 11.57, 27.27], [3.4, 11.57, 25.43], [0.7, 11.55, 23.65], [3.32, 11.48, 21.76], [0.43, 11.82, 19.89], [-2.03, 6.13, 32.9], [-4.76, 6.13, 30.99], [-2.03, 6.13, 29.11], [-4.76, 6.13, 27.27], [-2.04, 6.13, 25.43], [-4.73, 6.13, 23.57], [-2.04, 6.13, 21.64], [-5.08, 6.13, 20.01]], "largest_force_eV_per_A": 0.019}, "run_times": ["structure search with the learned potential PET-MAD and D3 (168 atoms): 202 s on 16 vCPUs (AMD EPYC).", "r²SCAN+rVV10 relaxation of a slab in our DFT code, 7 runs (72 to 168 atoms): 113 to 561 s each on 16 vCPUs (Intel Xeon).", "r²SCAN+rVV10 single point of a slab in our DFT code, 7 runs (72 to 168 atoms): 64 to 666 s each on 16 vCPUs (AMD EPYC, Intel Xeon)."]}